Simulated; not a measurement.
{"formula": "ZnSiSb2", "space_group": "I-42d", "property": "phonon spectrum", "method": {"name": "harmonic phonons by finite displacements in r²SCAN+rVV10", "program": "The DFT code for the forces and phonopy 4.13 for the interpolation, with our own scripts for the force constants and sums", "known_error": "In our tests of r²SCAN on insulators without moments, the highest optical frequency at Γ, without any longitudinal shift, was typically 1.3% from the measured one (91 crystals) and the entropy at 298 K 1.2% (62), with nine in ten within about 6 and 4%, but one soft polar mode was 30% too low."}, "notes": ["The force constants are from frozen waves at 4 distinct wavevectors, on a superlattice that is at least 12 Å across.", "The LO–TO splitting is from Born charges and ε∞ found by perturbation theory with r²SCAN.", "The optical frequencies at Γ are without the shift of the longitudinal modes.", "The sums over the modes are given whether or not the crystal survives to each temperature, and leave out anharmonicity and thermal expansion.", "An instability between the calculated wavevectors could be missed, as could a weak one to a uniform strain.", "The Debye temperature is that of a Debye spectrum with the same mean frequency, and can lie far from the usual one, which rests on the sound waves.", "The dispersion's lines are in the reciprocal axes of the conventional cell, and run from Γ up to the wave that doubles the primitive cell. A point with * is interpolated, which is least sure for the lowest branches, and can make a real mode imaginary. At ζ = 0 the longitudinal modes have their shift for that direction.", "Wavevectors q are in the reciprocal axes of the conventional cell.", "The values leave out spin–orbit coupling.", "The remaining notes are on the crystal's structure and ground state.", "Without spin–orbit coupling, a narrow gap in r²SCAN+rVV10 of a compound of Sb, Te, Hg or Tl can be too wide as well as too narrow.", "With spin–orbit coupling a gap in r²SCAN+rVV10 is usually too narrow, so it needn't be nearer the real one than the gap without."], "values": {"has_imaginary_modes": false, "highest_frequency_cm-1": 362, "optical_frequencies_at_gamma_cm-1": [58, 58, 88, 89, 90, 90, 145, 145, 162, 180, 180, 196, 201, 201, 206, 328, 330, 330, 344, 346, 346], "highest_longitudinal_frequency_at_gamma_cm-1": 348, "frequencies_at_zone_boundary_cm-1": {"q = (1/2, 1/2, 0)": [46, 46, 49, 49, 59, 59, 87, 87, 130, 130, 157, 157, 187, 187, 193, 193, 205, 205, 336, 336, 340, 340, 350, 350], "q = (0, 0, 1)": [51, 51, 56, 56, 64, 64, 67, 67, 111, 111, 164, 164, 187, 187, 198, 198, 201, 201, 329, 329, 338, 338, 362, 362], "q = (1/2, 0, 1/2)": [56, 56, 65, 70, 72, 82, 92, 95, 110, 114, 134, 146, 180, 189, 192, 200, 202, 204, 324, 326, 332, 340, 343, 352]}, "dispersion_cm-1": {"(ζ, 0, 0)": {"ζ = 0": [0, 0, 0, 58, 58, 88, 89, 90, 90, 145, 145, 162, 180, 181, 196, 201, 203, 206, 328, 330, 330, 344, 346, 348], "ζ = 1/4*": [34, 37, 55, 63, 64, 78, 83, 95, 95, 138, 141, 155, 182, 185, 192, 201, 203, 205, 325, 331, 333, 337, 344, 348], "ζ = 1/2*": [54, 58, 61, 66, 81, 86, 87, 91, 107, 124, 129, 145, 179, 190, 192, 201, 202, 204, 324, 328, 331, 340, 343, 352], "ζ = 3/4*": [55, 59, 60, 65, 68, 74, 75, 76, 114, 115, 146, 154, 184, 192, 196, 200, 200, 202, 329, 332, 333, 333, 355, 358], "ζ = 1": [51, 51, 56, 56, 64, 64, 67, 67, 111, 111, 164, 164, 187, 187, 198, 198, 201, 201, 329, 329, 338, 338, 362, 362]}, "(ζ, ζ, 0)": {"ζ = 0": [0, 0, 0, 58, 58, 88, 89, 90, 90, 145, 145, 162, 180, 181, 196, 201, 203, 206, 328, 330, 330, 344, 346, 348], "ζ = 1/8*": [22, 25, 41, 58, 64, 80, 84, 94, 94, 143, 144, 158, 182, 183, 194, 202, 202, 206, 327, 330, 332, 340, 346, 347], "ζ = 1/4*": [40, 49, 56, 60, 69, 80, 84, 86, 94, 142, 146, 151, 185, 186, 190, 201, 203, 204, 327, 331, 336, 337, 345, 348], "ζ = 3/8*": [51, 51, 52, 57, 63, 64, 75, 95, 109, 141, 153, 154, 185, 188, 192, 198, 203, 205, 332, 334, 337, 342, 344, 350], "ζ = 1/2": [46, 46, 49, 49, 59, 59, 87, 87, 130, 130, 157, 157, 187, 187, 193, 193, 205, 205, 336, 336, 340, 340, 350, 350]}, "(0, 0, ζ)": {"ζ = 0": [0, 0, 0, 58, 58, 88, 89, 90, 90, 145, 145, 162, 180, 180, 196, 201, 201, 209, 330, 330, 331, 344, 346, 346], "ζ = 1/4*": [14, 14, 29, 59, 59, 85, 85, 87, 87, 147, 149, 158, 181, 181, 197, 201, 201, 208, 330, 330, 331, 344, 348, 348], "ζ = 1/2*": [29, 29, 56, 59, 59, 75, 79, 80, 80, 148, 154, 157, 184, 184, 197, 200, 200, 207, 329, 329, 333, 343, 354, 354], "ζ = 3/4*": [43, 43, 57, 57, 66, 67, 72, 72, 88, 132, 160, 163, 186, 186, 199, 199, 199, 204, 329, 329, 336, 341, 360, 360], "ζ = 1": [51, 51, 56, 56, 64, 64, 67, 67, 111, 111, 164, 164, 187, 187, 198, 198, 201, 201, 329, 329, 338, 338, 362, 362]}}, "density_of_states": {"bin_width_cm-1": 20, "percent_of_modes": [0, 1, 11, 13, 9, 2, 5, 8, 0, 15, 10, 0, 0, 0, 0, 0, 15, 10, 0]}, "mean_frequency_cm-1": 178, "mean_frequency_by_element_cm-1": {"Zn": 148, "Si": 309, "Sb": 127}, "debye_temperature_of_the_mean_frequency_K": 341, "widest_gap_cm-1": 114, "branch_groups": [{"branches": 12, "range_cm-1": [0, 164], "kinetic_energy_percent": {"Sb": 75, "Zn": 19}}, {"branches": 6, "range_cm-1": [179, 209], "kinetic_energy_percent": {"Zn": 61, "Sb": 38}}, {"branches": 6, "range_cm-1": [323, 362], "kinetic_energy_percent": {"Si": 88, "Sb": 12}}], "zero_point_energy_meV_per_atom": 33.0, "vibrational_free_energy_meV_per_atom": {"50 K": 32, "100 K": 27, "200 K": 7, "298 K": -25, "600 K": -163, "1000 K": -405}, "vibrational_entropy_J_per_K_mol_atoms": {"50 K": 5.1, "100 K": 13.3, "200 K": 26.1, "298 K": 34.9, "600 K": 51.7, "1000 K": 64.2}, "isochoric_heat_capacity_J_per_K_mol_atoms": {"50 K": 8.4, "100 K": 15.3, "200 K": 21.2, "298 K": 23.1, "600 K": 24.4, "1000 K": 24.8}, "isochoric_specific_heat_at_298_K_J_per_g_K": 0.274, "mean_on_site_force_constant_N_per_m": {"Zn": 99, "Si": 169, "Sb": 155}, "rms_displacement_along_one_axis_at_298_K_Å": {"Zn": 0.116, "Si": 0.097, "Sb": 0.098}, "rms_displacement_along_one_axis_at_0_K_Å": {"Zn": 0.049, "Si": 0.051, "Sb": 0.039}, "rms_displacement_by_axis_at_298_K_Å": {"Zn": {"c": 0.117, "perpendicular to c": 0.116}, "Si": {"c": 0.095, "perpendicular to c": 0.099}, "Sb": {"c": 0.098, "perpendicular to c": 0.098}}}, "structure": {"cell": {"a": 6.038, "c": 11.898}, "sites": [["Zn", "4a", 0, 0, 0], ["Si", "4b", 0, 0, 0.5], ["Sb", "8d", 0.2541, 0.25, 0.125]], "relaxed_in": "r²SCAN+rVV10", "starting_structure": "a calculated one from the Alexandria database"}, "ground_state": {"method": "r²SCAN+rVV10", "program": "dft", "energy_above_hull_meV_per_atom": 40, "magnetic_order": "none"}, "notes_on_the_results": {"notes": ["The zone's boundary is listed only where a wave doubles the cell. The softest mode there has 66% of its kinetic energy on Sb and 30% on Zn. Zn moves furthest."]}, "run_times": {"this_property": ["r²SCAN+rVV10 single point (8 atoms, 256 k-points): 18 s on 4 vCPUs (AMD EPYC).", "r²SCAN+rVV10 single point, 31 runs: from 15 s (8 atoms, 256 k-points) to 94 s (16 atoms, 128 k-points) on 16 vCPUs, summing to 17 min.", "r²SCAN DFPT permittivity and Born charges with their ground state (8 atoms, 5×5×5 k-mesh, 9×9×9 k-mesh for the density and further k-points of its own for the field's response): 1.9 min on 16 vCPUs (AMD EPYC).", "phonopy, phonon spectrum and thermal properties from given force constants (8 atoms): 3 s on 4 vCPUs (AMD EPYC).", "phonopy, phonon density of states from given force constants (8 atoms): 2 s on 4 vCPUs (AMD EPYC).", "phonopy, phonon dispersion from given force constants (8 atoms): 2 s on 4 vCPUs (AMD EPYC).", "Together these used 5.0 vCPU-hours."]}}